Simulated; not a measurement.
{"formula": "LaMg6Ag6", "space_group": "Immm", "property": "optical response and colour of a metal", "method": {"name": "r²SCAN", "program": "dft", "known_error": "In our tests on 21 metals, its reflectance near 633 nm missed the measured one by 4 percentage points in the median, but by 19 to 28 in copper, TiN and AuAl₂, and in an earlier test by 38 in VN."}, "notes": ["The spectrum is that of independent particles, without local fields or spin–orbit coupling. The free electrons' damping isn't calculated, but taken as 0.1 eV. The transitions between bands are smeared by 0.1 eV, and their lifetimes, which would smooth peaks and dips, are left out.", "A reflectance is a flat surface's at normal incidence, and the colour is that of its mirror reflection in daylight. They and ε are means over polarisations. The film is free-standing and has that mean ε, and the sunlight is AM1.5G. The sphere is far smaller than the wavelength, and a value for a range is a mean over photon energy.", "r²SCAN puts the filled d bands of Ag too high, so any transitions from them begin too low, in a true metal by some tenths of an eV. r²SCAN misplaces the f levels of La, so the transitions from or to them are unreliable.", "The lowest plasmon is taken as the first energy at which ε₁ rises through zero with an ε₂ under 2, or under 5 if that zero is sharp. The strongest peak of energy loss can lie far higher. Over 8 eV ε₁ often grazes zero, so the plasmon can be many eV wide, and another zero could have counted. Its energy hasn't been tested against measurement."], "values": {"unscreened_plasma_energy_of_free_electrons_eV": 4.02, "polarisation_of_plasmon_and_onset": "none, as they are those of the mean ε", "lowest_plasmon_eV": 9.06, "interband_onset_eV": null, "reflectance_percent": {"450 nm": 65, "550 nm": 71, "633 nm": 78, "650 nm": 78}, "permittivity_at_633_nm": {"ε1": -15, "ε2": 9.7}, "interband_ε2": {"0.5 eV": 166, "0.75 eV": 84, "1 eV": 41, "1.25 eV": 22, "1.5 eV": 15, "2 eV": 9.1, "3 eV": 5.5, "5 eV": 3.9}, "plasmonic_quality_−ε1/ε2_at_633_nm": 1.6, "colour_CIELAB": {"L*": 88, "a*": 2, "b*": 6, "C*": 6}, "sunlight_absorbed_by_an_opaque_piece_percent": 22, "daylight_through_a_10_nm_film_percent": 37, "width_of_hyperbolic_range_eV": 0.0, "absorption_of_a_small_sphere_in_water_um2_per_um3": {"400 to 700 nm": 26, "700 to 1350 nm": 2.5}, "mean_interband_ε2_from_800_to_2500_nm": 56}, "structure": {"cell": {"a": 5.54, "b": 9.617, "c": 9.974}, "sites": [["La", "2a", 0, 0, 0], ["Mg", "4g", 0, 0.345, 0], ["Mg", "4i", 0, 0, 0.3495], ["Mg", "4j", 0.5, 0, 0.1995], ["Ag", "4h", 0, 0.2774, 0.5], ["Ag", "8k", 0.25, 0.25, 0.25]], "relaxed_in": "r²SCAN", "starting_structure": "a calculated one from the Alexandria database"}, "ground_state": {"method": "r²SCAN", "program": "dft", "energy_above_hull_meV_per_atom": 48, "magnetic_order": "none"}, "notes_on_the_results": {"notes": ["With the transitions between bands, the lowest plasmon lies at 9.06 eV, where the mean ε₁ rises through zero and ε₂, with the free electrons' part, is 1.0.", "The mean ε₂ of the transitions between bands is already over 1 at 0.3 eV, the lowest energy that is looked at, so no onset is given. A clear window, in which it stays under 1 just above the plasmon, is looked for only where the plasmon lies under 5 eV.", "At 633 nm, depending on the polarisation, it reflects 78% along a, 81% along b and 74% along c, a contrast of 7 points.", "The absorption of a small sphere of it in water has no strong, clear peak between 0.5 and 5 eV, but rises to 135 μm² per μm³ by 5 eV. The sphere's plasmon needs ε₁ near −3.5 and a small ε₂."]}, "run_times": {"this_property": ["r²SCAN single point with independent-particle optics (13 atoms, 256 k-points, 128-point k-mesh for the optics, 183 bands, k·p interpolation between the k-points): 4.7 min on 4 vCPUs (Intel Xeon)."]}}